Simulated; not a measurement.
{"formula": "TlHgAlF6", "space_group": "Imma", "property": "band gap", "method": {"name": "HSE06, without phonons or spin–orbit coupling, but for the values that name the coupling", "program": "dft"}, "notes": ["HSE06's band edges were sought on its k-mesh, at points where the ground state's bands lie at or near their edges, and where its own levels pointed to a narrower gap. So a place that symmetry doesn't fix is usually taken from those bands, and is only rough.", "The change that spin–orbit coupling makes to the gap is from HSE06 made self-consistent with it.", "In our tests on five halides of Tl or Pb, HSE06's gap with the coupling was 0.4 to 1.0 eV narrower than the measured one.", "Coordinates of k are in the reciprocal axes of the conventional cell."], "structure": {"cell": {"a": 7.166, "b": 7.511, "c": 9.994}, "sites": [["Tl", "4e", 0, 0.25, 0.5924], ["Hg", "4a", 0, 0, 0], ["Al", "4c", 0.25, 0.25, 0.25], ["F", "4e", 0, 0.25, 0.2149], ["F", "4e", 0, 0.25, 0.8866], ["F", "16j", 0.2225, 0.0818, 0.376]], "relaxed_in": "r²SCAN", "starting_structure": "a calculated one from the Alexandria database"}, "values": {"band_gap_eV": 4.29, "gap_type": "indirect", "valence_top_at": "near k = (0, 0.46, 0)", "conduction_bottom_at": "zone-boundary point k = (0.5, 0, 0.5)", "least_direct_gap_eV": 4.37, "least_direct_gap_at": "zone-boundary point k = (0.5, 0, 0.5)", "band_gap_with_spin_orbit_eV": 4.26, "least_direct_gap_with_spin_orbit_eV": 4.34}, "ground_state": {"method": "r²SCAN", "program": "dft", "energy_above_hull_meV_per_atom": 4, "band_gap_eV": 3.36, "band_gap_with_spin_orbit_eV": 3.32, "magnetic_order": "none"}, "notes_on_the_results": {"on_the_method": {"known_error": "In our tests on ten ionic halides to which it gave 4 to 6 eV, HSE06 was 1.1 to 2.6 eV narrower than the measured band gap."}}, "run_times": {"this_property": ["HSE06 single point with band energies, 2 runs (18 atoms): 8 s (16 k-points, bands at 2 k-points) and 27 s (3×3×3 k-mesh, bands at 6 k-points) on 16 vCPUs.", "HSE06+SOC single point with band energies (18 atoms, 16 k-points, bands at 2 k-points): 2.2 min on 16 vCPUs (Intel Xeon).", "Together these used 44 vCPU-minutes."]}}